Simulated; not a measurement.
{"formula": "Ba4Se2IBr", "space_group": "P2/m", "property": "orbital make-up of the electronic states", "method": {"name": "r²SCAN+rVV10, with Löwdin's projections of the states", "program": "our DFT code", "known_error": "In our tests on 61 crystals, our DFT code and VASP agreed within 0.05 eV on a centre and 1 point on a share nine times in ten, but another choice of orbitals often changes a share by 10 to 60% of itself, and typically moves a centre by 0.1 eV, or by 0.3 for an early metal's d and 0.7 for a metal's p."}, "notes": ["Our DFT code projects the states on free atoms' orbitals, made orthogonal by Löwdin's method, and our own script averages over energy, so counts and shares are approximate.", "A shell's centre is the mean energy of the middle 80% of its filled states, over all its element's atoms, and its marks are the means around their 10% and 90% points. Its count includes its share of the bonds, so a formally empty shell has one too.", "Energies are from the Fermi level, and states are counted down to −17 eV. A shell may have gaps between its marks, so its centre is a mean and needn't be a level. Weight in a distant band can pull a mark far out, and the centre too.", "Densities of states are of both spins, and are converged to about 5%, except beside narrow peaks and in dips. Those at the Fermi level are averaged over about 0.1 eV, so beside a steep edge they take in its tail.", "The rest of the states lies in shells that aren't named, such as most elements' outer s, or in no orbital, as between the atoms. Most metals' empty p shells aren't projected on, so their neighbours' counts and shares take in part of that weight.", "The empty d shell of Ba is projected on for the shares, and not for the counts.", "The d shell of Ba is wide enough to take in part of the neighbours' states, so its weight at the Fermi level can be too high.", "These states are calculated without spin–orbit coupling, which would split Ba 5p, Br 4p, I 5p and Se 4p."], "values": {"filled_shells": {"Ba 5p": {"electrons_per_atom": 6.0, "centre_eV": -14.97, "lower_mark_eV": -15.5, "upper_mark_eV": -14.2}, "Se 4p": {"electrons_per_atom": 5.4, "centre_eV": -3.93, "lower_mark_eV": -4.4, "upper_mark_eV": -3.8}, "I 5p": {"electrons_per_atom": 5.7, "centre_eV": -5.72, "lower_mark_eV": -6.1, "upper_mark_eV": -5.3}, "Br 4p": {"electrons_per_atom": 5.8, "centre_eV": -6.19, "lower_mark_eV": -6.4, "upper_mark_eV": -5.8}}, "states_at_the_fermi_level_per_eV_per_atom": 0.46, "mean_states_per_eV_per_atom_in_ranges_from_the_fermi_level": {"−1.5 to 0 eV": 0.17, "−0.3 to 0 eV": 0.42, "0 to 0.3 eV": 0.45, "0 to 1.5 eV": 0.7}, "shares_at_the_fermi_level_percent": {"Ba 5d": 90, "Se 4p": 2, "Br 4p": 1, "I 5p": 1, "the rest": 6}, "states_at_the_fermi_level_per_eV_per_atom_of_its_element": {"Ba 5d": 0.84, "Se 4p": 0.037, "I 5p": 0.04, "Br 4p": 0.041}}, "structure": {"cell": {"a": 8.118, "b": 4.69, "c": 8.251, "beta": 109.15}, "sites": [["Ba", "2m", 0.2635, 0, 0.7769], ["Ba", "2n", 0.2465, 0.5, 0.2259], ["Se", "1a", 0, 0, 0], ["Se", "1e", 0.5, 0.5, 0], ["I", "1f", 0, 0.5, 0.5], ["Br", "1g", 0.5, 0, 0.5]], "relaxed_in": "r²SCAN+rVV10", "starting_structure": "a calculated one from the Alexandria database"}, "ground_state": {"method": "r²SCAN+rVV10", "program": "our DFT code", "energy_above_hull_meV_per_atom": 15, "magnetic_order": "none"}, "notes_on_the_results": {"notes": ["Within 1.5 eV of the Fermi level the density of states, per eV and atom and averaged over about 0.1 eV, is highest (0.92) at +1.35 eV. Unaveraged, it is under 0.002, as in a gap or a very light band, from about −3.66 to −0.96 eV."]}, "run_times": {"this_property": ["Our DFT code, r²SCAN+rVV10 single point with density of states, 2 runs (8 atoms, 200 k-points, 1,134-point k-mesh for the density of states): 52 to 71 s each on 16 vCPUs (Intel Xeon).", "Of these, the runs added for the analysis of the shells (methods run: r²SCAN+rVV10) used 14 vCPU-minutes.", "Of these, the runs added for the analysis of the Fermi level (methods run: r²SCAN+rVV10) used 19 vCPU-minutes.", "A calculation may also rest on runs that weren't added for it."]}}